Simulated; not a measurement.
{"formula": "Mg2TiO4", "space_group": "P4_122", "property": "point defect", "of": {"defect": "F on O's site", "site": ["O", "8d", 0.0266, 0.2627, 0.7523]}, "method": {"name": "r²SCAN supercell at one k-point, searched from several starting structures in PBEsol, corrected for its size, and set against HSE06's band edges", "program": "VASP 6.6.1, with our DFT code for the band edges and the permittivity, and pydefect 0.10.1 for the correction", "known_error": "Twenty donors' levels were 0.15 eV from measured ones on average, but the seven deeper than 0.1 eV were 0.4 off and the worst 1.4; formation energies were 0.5 eV off for Schottky and Frenkel pairs, nearly all in halides, and a like calculation of neutral oxygen vacancies was 0.8 eV off."}, "notes": ["Charges from +1 to −1 were calculated, in a supercell of 112 atoms whose images lie 11.9 Å apart. There, at one mean-value k-point, away from Γ, VASP relaxed nine defect structures with PBEsol, and then, with r²SCAN, the best at each charge that the defect held. A relaxation stops, often at its first step in the second functional, once it is predicted to gain under 4 meV more in the first or 8 meV in the second, and that gain is counted. One that runs out of steps may have up to 50 meV left. The size correction (after Kumagai and Oba) uses a static permittivity of 13.0 to 18.7 by axis. Of two sites it is on the one that is lowest at a charge of +1, by 0.11 eV in PBEsol. Its other charges were started only there, and on another site its levels may differ.", "Only the nearest neighbours are listed, so longer bonds may be left out. In such a compound of Ti, HSE06's gap may be too wide as well as too narrow, and the levels' depths err with it. The edges' error also passes into the formation energies of charged states, and of those with a shallow or localised carrier.", "The remaining notes are on the crystal's structure and ground state.", "In a wide-gap oxide of Ti, V, Nb, Ta, Mo or W, the gap in r²SCAN is typically 0 to 15% below the measured edge of absorption, by our tests."], "caution": "Some of these results are doubtful; see the notes after them.", "structure": {"cell": {"a": 5.978, "c": 8.396}, "sites": [["Mg", "4a", 0, 0.2485, 0], ["Mg", "4c", 0.2521, 0.2521, 0.375], ["Ti", "4b", 0.5, 0.2365, 0], ["O", "8d", 0.0266, 0.2627, 0.7523], ["O", "8d", 0.2607, 0.4831, 0.9834]], "relaxed_in": "r²SCAN", "starting_structure": "a calculated one from the Materials Cloud three-dimensional crystals database, as copied in the data set Massive Atomic Diversity"}, "values": {"host_band_gap_eV": 5.23, "stable_charges": [1, 0], "further_charges_may_be_stable": true, "transition_levels": [{"charges": "+1/0", "above_valence_band_eV": 3.93, "below_conduction_band_eV": 1.3, "kind": "electron localised at the defect"}], "formation_energy_with_fermi_level_at_valence_band_top_eV": {"+1": -3.77, "0": 0.15}, "formation_energy_with_fermi_level_in_mid_gap_eV": -1.16, "growth_for_these_energies": {"favours_the_defect": "most", "chemical_potentials_from_elements_at_0_K_eV": {"F": -5.11, "O": -4.65}, "in_equilibrium_with": ["the phases into which the crystal would decompose, in its place", "solid MgO from the Materials Project", "solid MgF₂ from the Materials Project", "solid TiO from the Materials Project"]}, "unpaired_electrons": {"+1": 0, "0": 1}, "capture_of_a_carrier": {"charge_before": 0, "captures": "hole", "zero_phonon_line_eV": 3.93, "relaxation_energy_eV": 1.12, "mean_phonon_energy_meV": 73, "huang_rhys_factor": 15.3, "classical_barrier_to_nonradiative_capture_eV": 1.75, "emission_peak_if_radiative_eV": 2.81, "emission_width_at_300_K_eV": 0.72}}, "ground_state": {"method": "r²SCAN", "program": "our DFT code", "energy_above_hull_meV_per_atom": 5, "magnetic_order": "none"}, "notes_on_the_results": {"notes": ["Aligned by the mean electrostatic potential, HSE06's valence-band top lies 0.74 eV below r²SCAN's, and its conduction-band bottom 0.54 eV above r²SCAN's, whose gap is 3.95 eV with the supercell's settings. Unless it is said below, a deep level stays put while those edges move, so its depth changes by that edge's shift.", "At the level (+1/0) the electron is localised on a single Ti (one with 1 F and 5 O neighbours). Its energy is taken from the orbital that it fills, in the distorted cell with that orbital empty, since r²SCAN would spread it out, and moves with the conduction-band bottom from r²SCAN to HSE06. It isn't known whether the defect can turn negative, since no starting structure put a second electron into the first one's distortion.", "At a charge of +1, it has 3 Mg at 2.00 to 2.14 Å and 1 Ti at 2.29 Å, where O had 1 Ti at 1.89 Å and 3 Mg at 1.98 to 2.09 Å. At a charge of 0 the defect has the localised electron. 80% of its orbital is on one Ti, with 7% on another Ti nearby. The first Ti's 5 bonds to O, of 1.84 to 1.99 Å, lengthen by between 0.01 and 0.14 Å, and its bond to F, of 2.29 Å, shortens by 0.05 Å.", "These energies put the crystal 5 meV per atom above its competing phases of other formulas, which is within the functional's error, so it is taken as level with them, which narrows the chemical potentials' range or fixes them.", "At a charge of 0 the defect can capture a hole from the valence-band top, which frees 3.93 eV. The atoms then move, by 1.6 amu^½ Å in mass-weighted distance, and give 1.12 eV to phonons, so the emission peaks at 2.81 eV. Of that relaxation, 0.35 eV is the correction for the cell's size, mostly for the ions' polarisation beyond it. The motion and its forces are only those within the cell. By the forces that set off that motion, the phonons' mean energy is 73 meV, and so the Huang–Rhys factor is 15. That makes the band 0.68 eV wide at half its height in the cold, and 0.72 eV at 300 K. The two states' parabolas cross 1.8 eV up, which is the classical barrier to capture without light. Any error in HSE06's gap passes into these energies. Stiff modes rule the phonons' mean energy, so the Huang–Rhys factor is a lower bound. The hole is taken from its band's edge, though by this method it first traps itself in this crystal, by 0.76 eV, which would lower the zero-phonon line by as much. In our tests in GaN, this method's emission peaks were 0.15 to 0.9 eV too low.", "At a charge of −1 the extra electrons spread widely from each of the search's usual starting structures that settled in PBEsol, whose conduction band lies too low. So four distorted starting structures were relaxed again at a k-point where that band lies 0.07 eV higher. None gave a settled structure with those electrons localised in the gap. A DX centre isn't ruled out.", "By this method an electron also traps itself in the perfect crystal, by 0.72 eV, so no more than the rest of its depth binds it to the defect.", "F₂ and O₂ are taken as no richer than at 1000 K and 1 bar, and all else is at 0 K. With the Fermi level less than 3.77 eV above the valence-band top its energy is below zero, so it would form until it had pushed the Fermi level back."]}, "run_times": {"this_property": ["Our DFT code, r²SCAN single point (28 atoms, 36 k-points): 13 s on 4 vCPUs (AMD EPYC).", "Our DFT code, HSE06 single point (28 atoms, 32 k-points): 52 s on 16 vCPUs (AMD EPYC).", "Our DFT code, r²SCAN single point with band energies (28 atoms, 64 k-points, bands at 4 k-points): 22 s on 4 vCPUs (AMD EPYC).", "Our DFT code, r²SCAN DFPT Γ-point phonons, permittivity and Born charges with their ground state (28 atoms, 36 k-points, further k-points of its own for the field's response): 76 s on 16 vCPUs (AMD EPYC).", "pydefect, finite-size charge corrections, 11 runs: 2 s each on 4 vCPUs (Intel Xeon), summing to 22 s.", "Its runs, timed or not, include those on the perfect crystal, and any on an element, but not those behind its hull of competing phases."]}}